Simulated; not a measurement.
{"subject": "A step of wet etching: the Si–C bond of SiF₃–CH₂CH₂SiH₃, attacked in water by OH⁻, with 3 further water molecules", "context": "The cluster is a free molecule that stands for one site of SiC or SiCO, with no lattice to hold it. The etchant is met in TMAH, KOH and ammonia baths. Clusters and etchants are crossed systematically, so this needn't be a workable etch, and one step's rate isn't a film's etch rate.", "cluster_smiles": "F[Si:1](F)(F)[CH2:2]C[SiH3]", "etchant_smiles": "[OH-:3]", "numbered_atoms": "1 is the centre, 2 leaves it, and 3 or an atom like it attacks. Protons on N, O, S and halogens are free to move, so the names are of the starting forms.", "total_charge": -1, "method": {"search": "A learned potential (OrbMol-v2), with a correction for the solvent that we fitted to DFT, searched at random for the complexes, intermediates and saddles, with protons passing directly or by way of the other molecules. It kept only paths on which the named etchant breaks the named bond, though a water may bind the centre too, and which leave the cluster's other bonds whole. So an attack by another of the molecules, on another bond or on a capping group may be faster. Most of that search ran on a quicker network that we taught to copy the potential, which then refined the lowest. All structures are closed shells, so no path by way of radicals, or of the solid's own electrons and holes, was searched.", "structures_and_vibrations": "B3LYP-D4 in PySCF, in a C-PCM continuum of water with SMD's radii (but at least 2 Å for metals), then converged the lowest candidates, followed each saddle downhill to both its ends by relaxations in short steps, and gave the vibrations, by differences of its forces. Its basis is def2-SVP on H to F, and def2-TZVP on heavier atoms without the main groups' f functions, with diffuse functions on N, chalcogens and halogens. Every structure, vibration and energy here is from DFT or beyond. ", "energies": "Final energies are single points by PySCF, in the def2-TZVPD basis with density fitting, in SMD's continuum of water at 25 °C, with SMD18's radii for Br and I and at least 2 Å for each metal. Elements past Kr have def2's scalar-relativistic core potentials, and there is no other relativity, no spin–orbit coupling and no counterpoise correction. The second continuum is C-PCM, with 1.2 times the van der Waals radii (1.32 Å for H, and at least 2.4 Å for metals) and no surface tensions. The values in a vacuum are on the same structures. There most ions with two or more negative charges don't bind their last electrons, which only the basis holds in. CCSD(T) is a composite estimate of its basis limit in a vacuum, with ωB97M-V's solvation energy added: Hartree–Fock in quadruple zeta, MP2's correlation extrapolated from triple and quadruple zeta (both by PySCF), and Psi4's DLPNO-CCSD(T) less its local MP2 in triple zeta, with its normal cut-offs, but for a tight one on pairs and looser ones on triples. The bases are jun-cc-pV(n+d)Z for H, B to F and Al to Cl, cc-pwCVnZ for the d block, and aug-cc-pwCVnZ less its highest diffuse shell for the heavier p block, with core potentials from Cu on. The d block's outer cores and the heavier p block's d shells are correlated, and other cores are frozen. On 14 small reactions of ours, the local approximation was 0.014 eV (0.6% of their mean size) from canonical CCSD(T) on average, and at most 0.04 eV (3%), and bound every complex a little too weakly.", "charges_and_bond_orders": "Charges, Wiberg's bond orders (both in intrinsic atomic orbitals) and frontier levels are ωB97M-V's in SMD. Atoms are numbered by their lines in that point's own structure, and angles are in degrees.", "free_energies": "A free energy adds to each method's energy the zero-point and thermal terms of a rigid rotor and harmonic oscillator, with Grimme's free-rotor entropy for soft modes, at 1 mol/L. Each state is the lowest arrangement that was found for it, with no symmetry number or entropy of conformers, so values are for one bond. Changes of conformer and of hydrogen bonds, the moves of protons away from an intermediate's centre or within the reactants' and products' complexes, and a metal's uptake of water are all taken to be fast.", "barriers_and_rates": "The barrier is the largest rise in free energy along the path, from the separate reactants, their complex, or any intermediate that is reached before that rise's top. B3LYP-D4, with estimated thermal terms, judges which minima off the path are so reached. But where such a minimum seemed deep enough to raise the barrier, and its way in lay within about 30 kJ/mol of that top, ωB97M-V at 25 °C settles it for all methods. Every method's barrier is along the path that is lowest by ωB97M-V, which needn't be its own lowest. Rates are Eyring's, with no tunnelling or recrossing. The continuum is that of pure water at 25 °C at every temperature, which is a rough stand-in for a hot or concentrated bath, and its own entropy is counted in the energy. Bringing molecules together costs a gas's entropy here, so a barrier from the separate reactants probably grows too fast with temperature, by roughly 15 kJ/mol in 100 K, and these rates give no reliable activation energy."}, "known_errors": "These calculations missed their check against measurements, in every method. On 31 measured rates of molecules in water, ωB97M-V's barriers are 13 kJ/mol (17%) off on average, which is over a hundredfold in rate. It orders 49 of 53 clearly different pairs of molecules' rates rightly, but its differences are about as far off as the measured ones are large. Against 19 etch rates of Si, Ge and their compounds, each taken as one site's barrier, it's 27 kJ/mol (30%) off, and orders only 16 of 21 clear pairs rightly, so it doesn't predict selectivities. Its 22 activation energies are 30 kJ/mol (51%) too low on average. No molecule tested an oxidation, fluoride's attack on Si, or any bond of Si or Ge but Si–O, and nothing tested HfO₂, ZrO₂, a low-k film or any III–V compound but AlN. Water's own path also runs in such a bath, so a barrier above water's doesn't mean that this etchant slows the step. In our own tests, three new searches in place of the one, with an earlier and less thorough way of following them up, moved 102 barriers by 4 kJ/mol (6%) on average, 13 of them by over 10, and by at most 26. Converging and vibrating the structures again in a triple-zeta basis on every atom moved 21 smaller cases' barriers by 1.2 kJ/mol (1.4%) on average, and by at most 4. The forces leave out the grid's response. Adding it, on a finer grid, moved 34 structures' free energies by 0.3 kJ/mol on average (0.4% of a typical barrier), and by at most 3.", "separate_reactants": {"about": "The zero of every level is the cluster alone at 1 mol/L, and the etchant together with its waters at 1 mol/L, each in the continuum.", "cluster": {"centre": "Si2", "centre's_charge": 2.04, "centre's_neighbours": [{"atoms": "Si2–C5", "group": "CH₂(C), which leaves", "length_ang": 1.825, "bond_order": 0.82, "charge": -0.77}, {"atoms": "Si2–F1", "group": "F", "length_ang": 1.599, "bond_order": 0.66, "charge": -0.57, "hydrogen_bonds_accepted": 0, "angle_from_the_leaving_atom": 113}, {"atoms": "Si2–F3", "group": "F", "length_ang": 1.599, "bond_order": 0.66, "charge": -0.57, "hydrogen_bonds_accepted": 0, "angle_from_the_leaving_atom": 114}, {"atoms": "Si2–F4", "group": "F", "length_ang": 1.6, "bond_order": 0.66, "charge": -0.57, "hydrogen_bonds_accepted": 0, "angle_from_the_leaving_atom": 113}], "highest_filled_eV": -10.532, "lowest_empty_eV": 0.855}, "etchant_with_its_waters": {"molecules": "OH⁻ + 3 H₂O", "highest_filled_eV": -9.85}}, "mechanism": "associative: the centre takes a new group, and the bond breaks afterwards", "lowest_path_found": [{"point": "the reactants' complex", "molecules": "Si₂C₂H₇F₃ + OH⁻ + 3 H₂O", "free_energy_at_25_C_kJ_per_mol": {"ωB97M-V": 32.3, "PBE0-D3(BJ)": 34.3, "r²SCAN-D4": 30.5, "LC-ωPBE-D3(BJ)": 36.1, "CCSD(T)": 34.9, "ωB97M-V in C-PCM": 38.8}, "energy_without_thermal_terms_by_ωB97M-V_kJ_per_mol": -23.6, "centre": "Si2", "centre's_charge": 2.02, "centre's_neighbours": [{"atoms": "Si2–C5", "group": "CH₂(C), which leaves", "length_ang": 1.825, "bond_order": 0.82, "charge": -0.76}, {"atoms": "Si2–F1", "group": "F", "length_ang": 1.597, "bond_order": 0.66, "charge": -0.57, "hydrogen_bonds_accepted": 0, "angle_from_the_leaving_atom": 115}, {"atoms": "Si2–F3", "group": "F", "length_ang": 1.603, "bond_order": 0.65, "charge": -0.57, "hydrogen_bonds_accepted": 0, "angle_from_the_leaving_atom": 114}, {"atoms": "Si2–F4", "group": "F", "length_ang": 1.602, "bond_order": 0.65, "charge": -0.57, "hydrogen_bonds_accepted": 0, "angle_from_the_leaving_atom": 112}]}, {"point": "held point 1", "what": "No lower saddle was found for this part, in which Si2–O9 forms and H21 moves from O9 to O10. In its place this is the structure relaxed with Si2–O9 held apart, from which DFT falls to the bonded side when it's let go.", "force_left_on_that_bond_eV_per_ang": 0.01, "free_energy_at_25_C_kJ_per_mol": {"ωB97M-V": 35.6, "PBE0-D3(BJ)": 38.1, "r²SCAN-D4": 33.6, "LC-ωPBE-D3(BJ)": 39.0, "CCSD(T)": 37.9, "ωB97M-V in C-PCM": 40.9}, "energy_without_thermal_terms_by_ωB97M-V_kJ_per_mol": -18.9, "centre": "Si2", "centre's_charge": 2.02, "centre's_neighbours": [{"atoms": "Si2–C5", "group": "CH₂(C), which leaves", "length_ang": 1.826, "bond_order": 0.81, "charge": -0.76}, {"atoms": "Si2–F1", "group": "F", "length_ang": 1.598, "bond_order": 0.66, "charge": -0.56, "hydrogen_bonds_accepted": 0, "angle_from_the_leaving_atom": 115}, {"atoms": "Si2–F3", "group": "F", "length_ang": 1.599, "bond_order": 0.66, "charge": -0.57, "hydrogen_bonds_accepted": 0, "angle_from_the_leaving_atom": 115}, {"atoms": "Si2–F4", "group": "F", "length_ang": 1.604, "bond_order": 0.65, "charge": -0.58, "hydrogen_bonds_accepted": 0, "angle_from_the_leaving_atom": 111}, {"atoms": "Si2–O9", "group": "OH₂", "length_ang": 3.37, "bond_order": 0, "charge": -0.88, "hydrogen_bonds_accepted": 0, "angle_from_the_leaving_atom": 78}]}, {"point": "intermediate 1", "what": "an adduct", "molecules": "Si₂C₂H₈OF₃⁻ + 3 H₂O", "free_energy_at_25_C_kJ_per_mol": {"ωB97M-V": -52.1, "PBE0-D3(BJ)": -42.0, "r²SCAN-D4": -45.8, "LC-ωPBE-D3(BJ)": -47.4, "CCSD(T)": -47.4, "ωB97M-V in C-PCM": -56.1}, "energy_without_thermal_terms_by_ωB97M-V_kJ_per_mol": -125.4, "centre": "Si2", "centre's_charge": 1.91, "centre's_neighbours": [{"atoms": "Si2–C5", "group": "CH₂(C), which leaves", "length_ang": 1.876, "bond_order": 0.74, "charge": -0.73}, {"atoms": "Si2–F1", "group": "F", "length_ang": 1.746, "bond_order": 0.46, "charge": -0.64, "hydrogen_bonds_accepted": 1, "angle_from_the_leaving_atom": 93}, {"atoms": "Si2–F3", "group": "F", "length_ang": 1.735, "bond_order": 0.48, "charge": -0.67, "hydrogen_bonds_accepted": 0, "angle_from_the_leaving_atom": 94}, {"atoms": "Si2–F4", "group": "F", "length_ang": 1.652, "bond_order": 0.59, "charge": -0.61, "hydrogen_bonds_accepted": 0, "angle_from_the_leaving_atom": 119}, {"atoms": "Si2–O11", "group": "OH", "length_ang": 1.69, "bond_order": 0.68, "charge": -0.88, "hydrogen_bonds_accepted": 1, "angle_from_the_leaving_atom": 122}]}, {"point": "saddle 1", "what": "Between the two ends of its descents, Si2–O10 forms, Si2–C5 breaks and H23 moves from O10 to C5.", "unstable_mode_per_cm": "1474i", "that_mode_mostly_changes": ["C5–H23", "O10–H23"], "free_energy_at_25_C_kJ_per_mol": {"ωB97M-V": 90.2, "PBE0-D3(BJ)": 96.0, "r²SCAN-D4": 79.3, "LC-ωPBE-D3(BJ)": 95.7, "CCSD(T)": 103.0, "ωB97M-V in C-PCM": 83.4}, "energy_without_thermal_terms_by_ωB97M-V_kJ_per_mol": 18.5, "centre": "Si2", "centre's_charge": 1.93, "centre's_neighbours": [{"atoms": "Si2–C5", "group": "CH₂(C), which leaves", "length_ang": 2.23, "bond_order": 0.34, "charge": -0.7}, {"atoms": "Si2–F1", "group": "F", "length_ang": 1.685, "bond_order": 0.53, "charge": -0.64, "hydrogen_bonds_accepted": 0, "angle_from_the_leaving_atom": 89}, {"atoms": "Si2–F3", "group": "F", "length_ang": 1.692, "bond_order": 0.51, "charge": -0.65, "hydrogen_bonds_accepted": 0, "angle_from_the_leaving_atom": 90}, {"atoms": "Si2–F4", "group": "F", "length_ang": 1.693, "bond_order": 0.51, "charge": -0.65, "hydrogen_bonds_accepted": 0, "angle_from_the_leaving_atom": 86}, {"atoms": "Si2–O8", "group": "OH", "length_ang": 1.725, "bond_order": 0.61, "charge": -0.89, "hydrogen_bonds_accepted": 1, "angle_from_the_leaving_atom": 173}, {"atoms": "Si2–O10", "group": "OH₂", "length_ang": 1.869, "bond_order": 0.41, "charge": -0.83, "hydrogen_bonds_accepted": 0, "angle_from_the_leaving_atom": 78}], "other_changing_bonds": [{"atoms": "C5–H23", "length_ang": 1.427, "bond_order": 0.34}, {"atoms": "O10–H23", "length_ang": 1.203, "bond_order": 0.41}]}, {"point": "the products' complex", "molecules": "SiH₂O₂F₃⁻ + SiC₂H₈ + 2 H₂O", "free_energy_at_25_C_kJ_per_mol": {"ωB97M-V": -156.2, "PBE0-D3(BJ)": -139.0, "r²SCAN-D4": -152.3, "LC-ωPBE-D3(BJ)": -148.4, "CCSD(T)": -153.8, "ωB97M-V in C-PCM": -157.6}, "energy_without_thermal_terms_by_ωB97M-V_kJ_per_mol": -233.1, "centre": "Si2", "centre's_charge": 1.99, "centre's_neighbours": [{"atoms": "Si2–C5", "group": "CH₃(C), which leaves", "length_ang": 4.852, "bond_order": 0, "charge": -0.47}, {"atoms": "Si2–F1", "group": "F", "length_ang": 1.712, "bond_order": 0.48, "charge": -0.62, "hydrogen_bonds_accepted": 1}, {"atoms": "Si2–F3", "group": "F", "length_ang": 1.714, "bond_order": 0.5, "charge": -0.66, "hydrogen_bonds_accepted": 0}, {"atoms": "Si2–F4", "group": "F", "length_ang": 1.642, "bond_order": 0.59, "charge": -0.61, "hydrogen_bonds_accepted": 0}, {"atoms": "Si2–O9", "group": "OH", "length_ang": 1.673, "bond_order": 0.69, "charge": -0.89, "hydrogen_bonds_accepted": 1}, {"atoms": "Si2–O11", "group": "OH", "length_ang": 1.665, "bond_order": 0.71, "charge": -0.92, "hydrogen_bonds_accepted": 0}]}], "barrier": {"at_25_C_kJ_per_mol": {"ωB97M-V": 142.3, "PBE0-D3(BJ)": 138.0, "r²SCAN-D4": 125.0, "LC-ωPBE-D3(BJ)": 143.1, "CCSD(T)": 150.4, "ωB97M-V in C-PCM": 139.5}, "range_over_the_methods_kJ_per_mol": 25.4, "that_range_as_percent_of_ωB97M-V's_barrier": 18, "by_ωB97M-V_it_runs": "from intermediate 1 to saddle 1", "its_parts_by_ωB97M-V_kJ_per_mol": {"energy_in_a_vacuum": 148.4, "the_continuum": -4.5, "zero_point_energy": -9.3, "thermal_enthalpy": -5.0, "minus_T_times_entropy": 12.6}, "the_same_rise_by_the_structures'_B3LYP-D4_kJ_per_mol": 157.2}, "rates": [{"celsius": 25, "barrier_by_ωB97M-V_kJ_per_mol": 142.3, "log10_of_the_rate_per_second_with_1_mol_per_L_of_etchant": {"ωB97M-V": -12.1, "PBE0-D3(BJ)": -11.4, "r²SCAN-D4": -9.1, "LC-ωPBE-D3(BJ)": -12.3, "CCSD(T)": -13.5, "ωB97M-V in C-PCM": -11.6}, "log10_of_the_dilute_rate_constant_from_the_separate_reactants_by_ωB97M-V_L_per_mol_s": -3.0}, {"celsius": 80, "barrier_by_ωB97M-V_kJ_per_mol": 144.2, "log10_of_the_rate_per_second_with_1_mol_per_L_of_etchant": {"ωB97M-V": -8.5, "PBE0-D3(BJ)": -7.8, "r²SCAN-D4": -5.9, "LC-ωPBE-D3(BJ)": -8.6, "CCSD(T)": -9.6, "ωB97M-V in C-PCM": -8.0}}], "another_path": {"mechanism": "associative: the centre takes a new group, and the bond breaks afterwards", "points": ["the reactants' complex", "held point 1", "intermediate 1", {"point": "saddle 2", "what": "Between the two ends of its descents, Si2–O10 forms.", "unstable_mode_per_cm": "49i", "that_mode_mostly_changes": ["Si2–O10"], "free_energy_at_25_C_kJ_per_mol": {"ωB97M-V": -4.8, "PBE0-D3(BJ)": 10.6, "r²SCAN-D4": 1.8, "LC-ωPBE-D3(BJ)": 4.7, "CCSD(T)": 4.1, "ωB97M-V in C-PCM": -12.4}, "energy_without_thermal_terms_by_ωB97M-V_kJ_per_mol": -81.2, "centre": "Si2", "centre's_charge": 1.88, "centre's_neighbours": [{"atoms": "Si2–C5", "group": "CH₂(C), which leaves", "length_ang": 1.909, "bond_order": 0.72, "charge": -0.71}, {"atoms": "Si2–F1", "group": "F", "length_ang": 1.721, "bond_order": 0.5, "charge": -0.66, "hydrogen_bonds_accepted": 0, "angle_from_the_leaving_atom": 92}, {"atoms": "Si2–F3", "group": "F", "length_ang": 1.668, "bond_order": 0.55, "charge": -0.63, "hydrogen_bonds_accepted": 0, "angle_from_the_leaving_atom": 105}, {"atoms": "Si2–F4", "group": "F", "length_ang": 1.7, "bond_order": 0.54, "charge": -0.63, "hydrogen_bonds_accepted": 0, "angle_from_the_leaving_atom": 157}, {"atoms": "Si2–O8", "group": "OH", "length_ang": 1.754, "bond_order": 0.58, "charge": -0.9, "hydrogen_bonds_accepted": 1, "angle_from_the_leaving_atom": 91}, {"atoms": "Si2–O10", "group": "OH₂", "length_ang": 2.63, "bond_order": 0.11, "charge": -0.79, "hydrogen_bonds_accepted": 0, "angle_from_the_leaving_atom": 82}]}, {"point": "intermediate 2", "what": "an adduct", "molecules": "Si₂C₂H₁₀O₂F₃⁻ + 2 H₂O", "free_energy_at_25_C_kJ_per_mol": {"ωB97M-V": -5.6, "PBE0-D3(BJ)": 10.2, "r²SCAN-D4": 0.5, "LC-ωPBE-D3(BJ)": 2.8, "CCSD(T)": 5.7, "ωB97M-V in C-PCM": -11.9}, "energy_without_thermal_terms_by_ωB97M-V_kJ_per_mol": -85.9, "centre": "Si2", "centre's_charge": 1.86, "centre's_neighbours": [{"atoms": "Si2–C5", "group": "CH₂(C), which leaves", "length_ang": 1.916, "bond_order": 0.7, "charge": -0.71}, {"atoms": "Si2–F1", "group": "F", "length_ang": 1.721, "bond_order": 0.51, "charge": -0.65, "hydrogen_bonds_accepted": 0, "angle_from_the_leaving_atom": 166}, {"atoms": "Si2–F3", "group": "F", "length_ang": 1.691, "bond_order": 0.52, "charge": -0.64, "hydrogen_bonds_accepted": 0, "angle_from_the_leaving_atom": 101}, {"atoms": "Si2–F4", "group": "F", "length_ang": 1.725, "bond_order": 0.49, "charge": -0.66, "hydrogen_bonds_accepted": 0, "angle_from_the_leaving_atom": 93}, {"atoms": "Si2–O8", "group": "OH₂", "length_ang": 2.206, "bond_order": 0.24, "charge": -0.73, "hydrogen_bonds_accepted": 0, "angle_from_the_leaving_atom": 86}, {"atoms": "Si2–O10", "group": "OH", "length_ang": 1.763, "bond_order": 0.57, "charge": -0.9, "hydrogen_bonds_accepted": 1, "angle_from_the_leaving_atom": 91}]}, {"point": "saddle 3", "what": "Between the two ends of its descents, Si2–C5 breaks and H19 moves from O8 to C5.", "unstable_mode_per_cm": "1473i", "that_mode_mostly_changes": ["C5–H19", "O8–H19"], "free_energy_at_25_C_kJ_per_mol": {"ωB97M-V": 95.5, "PBE0-D3(BJ)": 100.2, "r²SCAN-D4": 84.9, "LC-ωPBE-D3(BJ)": 100.2, "CCSD(T)": 107.4, "ωB97M-V in C-PCM": 88.3}, "energy_without_thermal_terms_by_ωB97M-V_kJ_per_mol": 25.4, "centre": "Si2", "centre's_charge": 1.93, "centre's_neighbours": [{"atoms": "Si2–C5", "group": "CH₂(C), which leaves", "length_ang": 2.223, "bond_order": 0.34, "charge": -0.71}, {"atoms": "Si2–F1", "group": "F", "length_ang": 1.699, "bond_order": 0.51, "charge": -0.65, "hydrogen_bonds_accepted": 0, "angle_from_the_leaving_atom": 85}, {"atoms": "Si2–F3", "group": "F", "length_ang": 1.683, "bond_order": 0.54, "charge": -0.64, "hydrogen_bonds_accepted": 0, "angle_from_the_leaving_atom": 171}, {"atoms": "Si2–F4", "group": "F", "length_ang": 1.69, "bond_order": 0.53, "charge": -0.64, "hydrogen_bonds_accepted": 0, "angle_from_the_leaving_atom": 92}, {"atoms": "Si2–O8", "group": "OH₂", "length_ang": 1.856, "bond_order": 0.42, "charge": -0.82, "hydrogen_bonds_accepted": 0, "angle_from_the_leaving_atom": 78}, {"atoms": "Si2–O9", "group": "OH", "length_ang": 1.737, "bond_order": 0.58, "charge": -0.9, "hydrogen_bonds_accepted": 1, "angle_from_the_leaving_atom": 91}], "other_changing_bonds": [{"atoms": "C5–H19", "length_ang": 1.442, "bond_order": 0.33}, {"atoms": "O8–H19", "length_ang": 1.194, "bond_order": 0.43}]}, "the products' complex"], "barrier_at_25_C_kJ_per_mol": {"ωB97M-V": 147.7, "PBE0-D3(BJ)": 142.2, "r²SCAN-D4": 130.7, "LC-ωPBE-D3(BJ)": 147.6, "CCSD(T)": 154.8, "ωB97M-V in C-PCM": 144.4}}, "net_reaction": {"about": "That bond's reaction with the neutral reagent, between separate molecules in the continuum with no explicit water, each at 1 mol/L but for water, which is pure. Against eight measured equilibria, ωB97M-V's net reactions are 28 kJ/mol (109%) too favourable for the four in which HF replaces a borate's OH, and 6 (47%) off on average for the rest.", "smiles": "F[Si](F)(F)CC[SiH3] + O >> CC[SiH3] + O[Si](F)(F)F", "free_energy_at_25_C_kJ_per_mol": {"ωB97M-V": -92.7, "PBE0-D3(BJ)": -87.3, "r²SCAN-D4": -98.2, "LC-ωPBE-D3(BJ)": -86.6, "CCSD(T)": -96.0, "ωB97M-V in C-PCM": -100.1}, "energy_without_thermal_terms_by_ωB97M-V_kJ_per_mol": -78.2}, "starts_in_the_search": 8317, "series": ["SiF₃ bound to a bridging C, in which what changes is the group that leaves", "SiF₃–CH₂CH₂SiH₃ with each etchant"], "structures_ang": {"the separate cluster": ["F 0.059 -1.820 2.422", "Si 0.938 -0.571 1.947", "F 1.244 0.261 3.278", "F 2.342 -1.196 1.503", "C 0.139 0.411 0.633", "C -0.160 -0.407 -0.647", "Si -0.964 0.615 -2.005", "H -0.785 0.840 1.060", "H 0.802 1.268 0.416", "H -0.828 -1.255 -0.419", "H 0.766 -0.844 -1.056", "H -1.222 -0.224 -3.205", "H -0.077 1.743 -2.395", "H -2.255 1.181 -1.533"], "the reactants' complex": ["F 1.937 2.222 -1.909", "Si 2.017 1.381 -0.554", "F 2.638 -0.044 -0.946", "F 3.176 2.095 0.292", "C 0.453 1.266 0.378", "C 0.615 0.529 1.730", "Si -0.983 0.400 2.710", "O -1.203 -1.646 -1.314", "O -2.994 0.222 -0.946", "O 0.967 -2.626 -0.216", "O 0.159 -0.224 -3.033", "H 0.085 2.296 0.526", "H -0.286 0.764 -0.267", "H 0.994 -0.494 1.571", "H 1.357 1.040 2.367", "H -2.014 -0.345 1.941", "H -0.747 -0.309 3.995", "H -1.520 1.755 3.007", "H -1.641 -2.381 -1.767", "H -2.306 -0.516 -1.066", "H -3.132 0.274 0.011", "H 1.646 -1.954 -0.378", "H 0.125 -2.244 -0.633", "H -0.362 -0.805 -2.382", "H 1.019 -0.658 -3.117"], "held point 1": ["F -1.389 -1.846 -0.394", "Si 0.048 -1.613 -1.052", "F 1.028 -2.690 -0.392", "F -0.122 -2.124 -2.563", "C 0.665 0.105 -0.999", "C 2.138 0.231 -1.456", "Si 2.760 2.004 -1.434", "O -2.484 1.655 -0.038", "O 0.359 -1.086 2.261", "O -1.794 0.378 2.123", "O -3.431 -1.660 1.972", "H -0.003 0.700 -1.647", "H 0.527 0.487 0.024", "H 2.267 -0.162 -2.479", "H 2.798 -0.370 -0.808", "H 4.177 2.069 -1.880", "H 2.668 2.566 -0.060", "H 1.938 2.852 -2.337", "H -3.108 -2.129 1.190", "H 0.035 -1.982 2.428", "H -0.478 -0.510 2.231", "H -2.191 1.181 0.815", "H -1.935 0.902 2.924", "H -1.660 1.899 -0.482", "H -2.811 -0.859 2.054"], "intermediate 1": ["F -1.413 1.254 -1.215", "Si 0.203 1.219 -1.876", "F 1.719 1.166 -2.720", "F -0.185 2.574 -2.738", "C 1.006 1.414 -0.192", "C 1.250 0.043 0.488", "Si 1.945 0.184 2.221", "O -1.846 -1.903 1.512", "O -2.313 0.859 1.360", "O -1.493 -2.286 -1.179", "O -0.192 -0.296 -2.515", "H 0.362 2.037 0.450", "H 1.963 1.950 -0.298", "H 0.313 -0.534 0.555", "H 1.940 -0.574 -0.115", "H 2.148 -1.154 2.843", "H 1.020 0.959 3.093", "H 3.256 0.890 2.215", "H -0.992 -2.077 1.937", "H -2.149 -0.104 1.478", "H -1.980 1.042 0.459", "H -2.352 -2.386 -1.616", "H -1.684 -2.055 0.547", "H -1.048 -1.540 -1.655", "H 0.523 -0.682 -3.042"], "saddle 1": ["F 1.643 1.719 -0.500", "Si 1.053 0.315 0.223", "F 0.724 1.159 1.652", "F 1.251 -0.567 -1.208", "C -0.975 0.833 -0.546", "C -1.725 1.938 0.215", "Si -3.137 2.690 -0.762", "O 2.562 -0.283 0.805", "O 3.186 -2.848 0.334", "O -0.002 -1.064 0.914", "O 0.588 -3.532 -0.158", "H -1.702 0.083 -0.926", "H -0.530 1.220 -1.473", "H -2.134 1.551 1.165", "H -1.035 2.750 0.499", "H -4.145 1.653 -1.119", "H -3.841 3.763 -0.004", "H -2.643 3.286 -2.035", "H 2.749 -0.014 1.715", "H 0.132 -1.942 0.475", "H 2.999 -1.882 0.500", "H 1.559 -3.400 -0.005", "H -0.664 -0.316 0.243", "H 0.331 -4.246 0.445", "H 3.756 -2.865 -0.449"], "the products' complex": ["F 0.175 2.183 1.754", "Si -0.873 2.276 0.404", "F -1.925 2.412 -0.942", "F -1.336 3.772 0.900", "C -0.287 -2.540 0.397", "C 0.260 -1.566 -0.656", "Si -0.920 -1.207 -2.067", "O 2.920 0.995 0.027", "O 0.461 2.173 -0.601", "O 1.710 0.023 2.448", "O -1.699 0.956 0.993", "H 0.448 -2.717 1.200", "H -0.536 -3.520 -0.043", "H 1.197 -1.954 -1.094", "H 0.521 -0.605 -0.187", "H -2.235 -0.729 -1.562", "H -1.172 -2.432 -2.875", "H -0.368 -0.165 -2.975", "H 2.669 0.548 0.860", "H 0.243 2.181 -1.545", "H 2.083 1.433 -0.243", "H 1.081 0.752 2.266", "H 1.213 -0.785 2.248", "H -1.203 -2.148 0.868", "H -2.427 0.667 0.424"], "saddle 2": ["F 2.953 -0.789 -0.912", "Si 1.585 -1.216 0.042", "F 2.474 -1.334 1.448", "F 1.844 -2.798 -0.524", "C 0.929 0.576 0.011", "C 0.737 1.207 1.410", "Si -0.058 2.900 1.335", "O 0.059 -1.784 0.693", "O -2.177 -0.443 -2.198", "O 0.469 -1.262 -2.339", "O -2.326 -0.626 0.512", "H -0.034 0.582 -0.524", "H 1.606 1.209 -0.583", "H 0.108 0.567 2.051", "H 1.703 1.303 1.936", "H -0.235 3.503 2.687", "H 0.768 3.842 0.528", "H -1.400 2.826 0.693", "H 0.001 -2.746 0.767", "H -0.478 -0.986 -2.308", "H -2.243 0.493 -2.441", "H -1.438 -1.074 0.622", "H 0.445 -2.214 -2.512", "H -2.979 -1.271 0.823", "H -2.314 -0.465 -1.216"], "intermediate 2": ["F -2.246 -0.909 2.385", "Si -0.816 -0.240 1.700", "F 0.190 -0.996 2.830", "F -1.079 1.105 2.749", "C 0.470 0.710 0.643", "C 1.896 0.115 0.648", "Si 3.042 0.966 -0.561", "O -2.334 0.781 0.467", "O -2.073 0.440 -2.214", "O -0.826 -1.577 0.551", "O -0.235 -1.557 -2.018", "H 0.515 1.760 0.976", "H 0.101 0.746 -0.396", "H 2.344 0.174 1.655", "H 1.877 -0.959 0.393", "H 4.425 0.411 -0.526", "H 3.137 2.426 -0.277", "H 2.534 0.818 -1.955", "H -3.202 0.439 0.728", "H -0.397 -1.584 -1.028", "H -2.267 0.624 -0.513", "H 0.665 -1.213 -2.119", "H -1.452 -2.276 0.783", "H -1.403 -0.291 -2.260", "H -2.866 0.086 -2.643"], "saddle 3": ["F 0.603 2.219 2.012", "Si -0.154 1.646 0.604", "F -0.059 3.175 -0.091", "F -1.675 1.876 1.305", "C 0.058 -0.353 1.554", "C -0.522 -1.585 0.837", "Si -0.657 -3.094 1.938", "O 1.530 1.124 0.024", "O -0.856 0.939 -0.819", "O 1.938 0.405 -2.591", "O -0.327 1.763 -3.297", "H -0.613 -0.023 2.360", "H 0.982 -0.629 2.105", "H 0.093 -1.855 -0.041", "H -1.527 -1.365 0.437", "H -1.230 -4.269 1.222", "H 0.681 -3.492 2.458", "H -1.527 -2.815 3.115", "H 1.033 0.269 0.693", "H -0.616 1.495 -2.380", "H -1.783 0.696 -0.695", "H 1.621 0.842 -0.923", "H 1.189 0.896 -3.012", "H -0.923 1.294 -3.900", "H 2.742 0.840 -2.914"]}, "run_times": ["search by a learned potential (OrbMol-v2) plus a model of solvation (25 atoms): 722 s on 32 vCPUs (Intel Xeon).", "convergence of saddles, with the descents to their ends, by B3LYP-D4 in C-PCM water, in PySCF, 4 runs (25 atoms): 519 to 1,208 s each on 8 vCPUs (AMD EPYC, Intel Xeon).", "relaxation of the lowest candidates by B3LYP-D4 in C-PCM water, in PySCF, 4 runs (25 atoms): 317 to 472 s each on 8 vCPUs (AMD EPYC).", "vibrations by B3LYP-D4 in C-PCM water, in PySCF, 9 runs (14 to 25 atoms): 145 to 830 s each on 16 vCPUs (AMD EPYC, Intel Xeon).", "search by a learned potential (OrbMol-v2) plus a model of solvation, 3 runs (11 to 14 atoms): 21 to 298 s each on 16 vCPUs (AMD EPYC).", "relaxation of the lowest candidates by B3LYP-D4 in C-PCM water, in PySCF, 5 runs (3 to 14 atoms): 15 to 108 s each on 4 vCPUs (AMD EPYC).", "vibrations by B3LYP-D4 in C-PCM water, in PySCF, 4 runs (3 to 11 atoms): 7 to 139 s each on 4 vCPUs (AMD EPYC).", "search by a learned potential (OrbMol-v2) plus a model of solvation, 2 runs (3 to 6 atoms): 10 to 93 s each on 4 vCPUs (AMD EPYC).", "def2-TZVPD single points in PySCF, in four functionals in SMD water, and in ωB97M-V also in C-PCM and a vacuum, 13 runs (3 to 25 atoms): 18 to 999 s each on 4 vCPUs (AMD EPYC)."]}